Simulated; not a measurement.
{"capacitor": "A film of polar (Pca2₁) HfO₂ (001), 8 cation planes thick, at the polar bulk's lattice, between Mo(110) electrodes, with 1/2 N added for each outermost cation at the top face", "model": "It's a periodic stack at 0 K, which starts as one domain with abrupt, coherent interfaces, though the search may move their outermost anions. One slab of the electrode joins the film's top to the next image's bottom, which shorts the capacitor. The cell's area is 78.5 Å², each plane has 6 of the film's cations, and the electrodes are strained onto it. Unless a change is named, the film starts stoichiometric, with each face ending in half of a plane of O, one for each outermost cation. Polarisation is counted from the cubic fluorite's, with every O kept between its two planes of cations.", "method": "Plane-wave PAW DFT in VASP 6.6.1 at 520 eV, with 2 irreducible k-points, Gaussian smearing of 0.15 eV and no spin. For each face the learned potential PET-MAD proposed structures, from a basin-hopping search of the registry and the outermost atoms' places, at one orientation of the electrode. Where it found several low ones, they were ranked by three DFT steps each, in a film of 6 cation planes whose middle was held as in the bulk. The whole stack's atoms and its third cell vector were then relaxed in r²SCAN+rVV10, with PET-MAD proposing the steps. Every other method is a single point on that structure. A barrier is the distance from the Fermi level to the film's band edge, extrapolated to its outermost cations along the straight line of the electrostatic potential at its middle's atoms, whose slope is the field. In a polar (001) fluorite that line is fitted with a tail from each face, which falls to 31% a plane, so its field is the one that the middle would have without the faces' distortions. r²SCAN+rVV10's edges are those of a crystal that repeats the film's middle, on a Γ-centred mesh and without spin–orbit coupling. Each other method's edges are those, moved by its difference from r²SCAN+rVV10 in the bulk. r²SCAN+rVV10, PBEsol, LDA and RPBE, whose gaps are too small, are each self-consistent in the whole stack, as is TASK, whose gap is wider. The values with HSE06's edges keep r²SCAN+rVV10's potential and Fermi level in the stack. The polarisation is the Berry phase of the crystal that repeats the middle, and the displacement field adds the electrons' response to the film's field, by PBEsol's optical permittivity. A layer's offset is null where it lacks a fifth or more of the bulk's anions. A contact is a pair within 1.2 times the sum of its covalent radii, and isn't a bond where anions lie between two metals.", "known_errors": "These ideal interfaces miss our marks against measured ones, which are rough, oxidised and full of defects. Our 52 barriers with HSE06's edges are a mean of 0.6 eV (28%) off, counting three that we couldn't calculate as wholly wrong, and their changes between electrodes 0.47 eV (94%), with 71% of signs right. In GaN the Fermi level always came out too near the valence band, by up to 1.2 eV. In our own tests, HSE06 in the whole stack differed from its edges alone by a mean of 0.15 eV, and by up to 0.7 (25%). An electrode twice as thick moved two stacks' barriers by up to 0.07 eV (3%), and Quantum ESPRESSO matched VASP's PBEsol barriers to a mean of 0.01 eV (under 1%). The barriers' changes on switching also miss our mark. Eight are a mean of 0.7 eV (130%) from measured ones, which is worse than guessing no change. SrRuO₃'s screening length on BaTiO₃ is 2.1 and 3.4 times two measured ones. An electrode twice as thick moved two stacks' changes by 0.05 eV (14 and 10%). The four built-in voltages that we checked against measurements were a mean of 1.3 V (about 190%) off, and two had the wrong sign. These energies have no measured values to be checked against. Faces of nearly the same energy can have very different barriers, and the search can miss a lower one. Between HfO₂, Hf₀.₅Zr₀.₅O₂ and ZrO₂ on one electrode, beyond the usual shift between those films, 30% of the barriers differed by over 0.25 eV (14% of their mean), and the worst by 2.5 eV, which can reverse the change on switching. So such a difference may come from the face that was found, and not from the film or electrode.", "numerical_checks": {"polarised_upwards": "The relaxation took 5 DFT points, and left a largest force of 0.024 eV/Å. With the faces' tails fitted, r²SCAN+rVV10's voltage across the film, as the top's barrier less the bottom's, is -0.05 V, where a plain line gives -0.12. A single point with spin ended with no moment over 0.05 µB. A finer k-mesh moves PBEsol's barriers by up to 0.021 eV (0.5% of its gap), and the voltage across the film from -0.022 to -0.030 V (by 37%).", "polarised_downwards": "The relaxation took 6 DFT points, and left a largest force of 0.020 eV/Å. With the faces' tails fitted, r²SCAN+rVV10's voltage across the film, as the top's barrier less the bottom's, is -0.43 V, where a plain line gives -0.22. A single point with spin ended with no moment over 0.05 µB. A finer k-mesh moves PBEsol's barriers by up to 0.033 eV (0.7% of its gap), and the voltage across the film from -0.413 to -0.442 V (by 7%)."}, "the_film's_bulk": {"lattice": "stress-free", "atoms_in_its_cell": 12, "that_cell's_r²SCAN+rVV10_edges_A": [5.221, 5.012, 5.035], "angles_deg": [90.0, 90.0, 90.0], "gaps_eV": {"r²SCAN+rVV10": 4.95, "PBEsol": 4.36, "LDA": 4.28, "RPBE": 4.54, "TASK": 5.82, "HSE06": 6.12}, "the_polar_phase's_r²SCAN+rVV10_polarisation_across_the_film_uC_per_cm2": 54.8, "its_PBEsol_optical_permittivity": 5.0}, "the_electrodes": {"crystal": "bcc Mo", "face": "Mo(110)", "r²SCAN+rVV10_bulk_a_b_c_A": [3.14, 3.14, 3.14], "principal_strains_to_fit_the_film_percent": [2.1, 0.3], "atomic_planes": 5, "atoms_in_its_first_plane": {"Mo": 11}}, "on_switching": {"about": "Each polarity has its own lowest interfaces, so these include any change in their bonding or registry, which a real electrode may not follow. The effective screening length is ε₀ times the barrier's change over the displacement field's, and is negative where that bonding outweighs the imperfect screening.", "the_bottom_electrode": {"electron_barrier_with_the_polarisation_pointing_away_less_towards_it_eV": {"r²SCAN+rVV10": -0.47, "PBEsol": -0.46, "LDA": -0.45, "RPBE": -0.45, "TASK": -0.51, "the_methods_agree_in_sign": "yes", "PBEsol_on_a_finer_k-mesh": -0.47}, "r²SCAN+rVV10_effective_screening_length_A": -0.037}, "the_top_electrode": {"electron_barrier_with_the_polarisation_pointing_away_less_towards_it_eV": {"r²SCAN+rVV10": 0.09, "PBEsol": 0.07, "LDA": 0.07, "RPBE": 0.07, "TASK": 0.12, "the_methods_agree_in_sign": "yes", "PBEsol_on_a_finer_k-mesh": 0.06}, "r²SCAN+rVV10_effective_screening_length_A": 0.007}, "built-in_voltage_as_the_top's_electron_barrier_less_the_bottom's_interpolated_to_no_displacement_field_V": {"r²SCAN+rVV10": -0.23, "PBEsol": -0.21, "LDA": -0.2, "RPBE": -0.21, "TASK": -0.22, "the_methods_agree_in_sign": "yes"}, "mean_of_the_two_electron_barriers_upwards_less_downwards_eV": {"r²SCAN+rVV10": -0.28, "PBEsol": -0.26, "LDA": -0.26, "RPBE": -0.26, "TASK": -0.31, "the_methods_agree_in_sign": "yes"}, "energy_polarised_upwards_less_downwards_J_per_m2": {"r²SCAN+rVV10": -0.07, "PBEsol": -0.1, "LDA": -0.12, "RPBE": -0.01, "the_methods_agree_in_sign": "too close to tell", "PBEsol_on_a_finer_k-mesh": -0.12}, "r²SCAN+rVV10_voltage_on_the_top_electrode_that_would_make_both_equally_stable_to_first_order_V": 0.06}, "what_the_change_does": {"about": "These are against the same capacitor with no change. The changed face was searched afresh, so they include any change in its reconstruction or registry, which can outweigh a small change's own effect. The N comes from N₂ at 0 K, with no zero-point energy or correction of the molecule's binding.", "without_the_change": "It stays polar, with 105% of the bulk's polarisation across its middle.", "polarised_upwards": {"outcome": "It stays polar, with 99% of the bulk's polarisation across its middle.", "shift_of_the_top's_electron_barrier_eV": {"r²SCAN+rVV10": -0.53, "PBEsol": -0.5, "LDA": -0.49, "RPBE": -0.5, "TASK": -0.56, "the_methods_agree_in_sign": "yes"}, "energy_of_the_change_eV_for_each_atom_added": {"r²SCAN+rVV10": -2.2, "PBEsol": -2.11, "LDA": -2.5, "RPBE": -1.4, "the_methods_agree_in_sign": "yes", "PBEsol_on_a_finer_k-mesh": -2.16}}, "polarised_downwards": {"outcome": "It stays polar, with 106% of the bulk's polarisation across its middle.", "shift_of_the_top's_electron_barrier_eV": {"r²SCAN+rVV10": 0.0, "PBEsol": 0.0, "LDA": 0.0, "RPBE": 0.0, "TASK": 0.03, "the_methods_agree_in_sign": "too close to tell"}, "energy_of_the_change_eV_for_each_atom_added": {"r²SCAN+rVV10": -2.08, "PBEsol": -1.95, "LDA": -2.3, "RPBE": -1.38, "the_methods_agree_in_sign": "yes", "PBEsol_on_a_finer_k-mesh": -1.97}}}, "polarised_upwards": {"outcome": "It stays polar, with 99% of the bulk's polarisation across its middle.", "between_the_outermost_cation_planes_A": 17.58, "barriers_at_the_bottom_and_top_eV": {"HSE06's edges on r²SCAN+rVV10's line-up": {"for_electrons": [2.31, 2.26], "for_holes": [3.81, 3.86]}, "r²SCAN+rVV10": {"for_electrons": [1.89, 1.84], "for_holes": [3.06, 3.11]}, "PBEsol": {"for_electrons": [1.61, 1.58], "for_holes": [2.76, 2.78]}, "LDA": {"for_electrons": [1.53, 1.51], "for_holes": [2.76, 2.78]}, "RPBE": {"for_electrons": [1.74, 1.71], "for_holes": [2.81, 2.84]}, "TASK": {"for_electrons": [2.34, 2.31], "for_holes": [3.48, 3.52]}, "PBEsol_on_a_finer_k-mesh": {"for_electrons": [1.63, 1.6], "for_holes": [2.74, 2.77]}}, "upward_field_in_the_film_MV_per_cm": {"r²SCAN+rVV10": -0.3, "PBEsol": -0.1, "LDA": -0.1, "RPBE": -0.2, "TASK": -0.2}, "r²SCAN+rVV10_in_the_middle": {"upward_polarisation_of_its_structure_at_no_field_uC_per_cm2": 54.4, "upward_displacement_field_uC_per_cm2": 54.3, "strain_across_the_film_percent": 0.0}, "r²SCAN+rVV10_cation_planes_from_the_bottom": {"height_A": [0.0, 2.49, 5.02, 7.54, 10.06, 12.57, 15.09, 17.58], "cations'_offset_above_their_layer's_anions_A": [null, 0.27, 0.28, 0.29, 0.29, 0.29, 0.29, null], "that_offset_in_the_bulk_A": [0.29, 0.29, 0.29, 0.29, 0.29, 0.29, 0.29, 0.29], "states_at_the_Fermi_level_per_eV_and_cation": [0.11, 0.0059, 0.00033, 2.4e-05, 4.2e-05, 0.00054, 0.0066, 0.13], "cations'_mean_Bader_charge_e": [2.44, 2.66, 2.66, 2.66, 2.66, 2.66, 2.65, 2.41]}, "r²SCAN+rVV10_interfaces": {"bottom": {"outermost_cations_to_the_electrode's_first_plane_A": 2.78, "that_plane's_buckling_A": 0.27, "outermost_non-metals'_heights_beyond_those_cations_A": {"O": [1.12, 1.17, 1.21, 1.31, 1.32, 1.47]}, "contacts_from_the_film_to_the_electrode": [{"pair": "O–Mo", "per_nm2": 19.1, "shortest_and_mean_A": [2.07, 2.19]}, {"pair": "Hf–Mo", "per_nm2": 28.0, "shortest_and_mean_A": [2.93, 3.42]}], "Bader_charge_of_the_electrode's_nearer_half_e_per_nm2": 3.03, "outermost_non-metals'_mean_Bader_charges_e": {"O": -1.24}, "search": "PET-MAD relaxed 192 structures, and DFT tried 4. In J/m² over the chosen one they had 0.00, 0.05, 0.14, 0.19 in r²SCAN+rVV10, roughly, and 0.00, 0.03, 0.08, 0.10 on PET-MAD."}, "top": {"outermost_cations_to_the_electrode's_first_plane_A": 2.64, "that_plane's_buckling_A": 0.43, "outermost_non-metals'_heights_beyond_those_cations_A": {"N": [1.32, 1.37, 1.45], "O": [0.29, 0.31, 0.59, 0.91, 0.95, 1.14]}, "contacts_from_the_film_to_the_electrode": [{"pair": "N–Mo", "per_nm2": 11.5, "shortest_and_mean_A": [2.04, 2.13]}, {"pair": "O–Mo", "per_nm2": 12.7, "shortest_and_mean_A": [2.13, 2.21]}, {"pair": "Hf–Mo", "per_nm2": 28.0, "shortest_and_mean_A": [2.82, 3.3]}], "Bader_charge_of_the_electrode's_nearer_half_e_per_nm2": 4.52, "outermost_non-metals'_mean_Bader_charges_e": {"N": -1.43, "O": -1.25}, "search": "PET-MAD relaxed 192 structures, and DFT tried 4. In J/m² over the chosen one they had 0.04, 0.00, 0.24, 0.29 in r²SCAN+rVV10, roughly, and -0.02, 0.00, 0.09, 0.10 on PET-MAD."}}, "r²SCAN+rVV10_structure": {"formula": "O96Hf48N3Mo55", "cell_A": [[5.221, 0.0, 0.0], [0.0, 15.035, 0.0], [2.49, 2.041, 31.744]], "only_these_atoms_are_printed": "those from 0.7 Å inside the outermost cations' planes to 3.7 Å outside", "atoms_x_y_z_A": "Mo 0.65 4.58 -2.93; Mo 3.37 3.05 -2.92; Mo 2.08 11.32 -2.88; Mo 3.84 0.51 -2.84; Mo 4.87 10.00 -2.83; Mo 2.41 8.50 -2.73; Mo 1.51 14.26 -2.73; Mo 0.95 1.78 -2.72; Mo 2.98 5.80 -2.69; Mo 5.17 7.10 -2.66; Mo 4.34 12.61 -2.66; O 1.32 9.94 -1.47; O 3.35 14.13 -1.32; O 4.08 8.70 -1.31; O 0.72 3.36 -1.21; O 3.27 4.21 -1.17; O 0.64 13.30 -1.12; Hf 5.03 4.90 -0.06; Hf 5.04 14.97 -0.02; Hf 2.41 2.64 -0.02; Hf 2.43 12.65 -0.02; Hf 2.58 7.55 0.03; Hf 5.09 10.00 0.09; O 0.81 6.61 0.60; O 3.38 10.98 0.69; Hf 2.54 5.08 17.40; Hf 2.81 9.96 17.58; Hf 0.24 2.57 17.59; Hf 0.19 12.58 17.60; Hf 0.22 7.86 17.64; Hf 2.84 14.85 17.68; O 4.66 10.74 17.87; O 2.07 11.83 17.90; O 3.98 1.35 18.17; O 1.35 1.06 18.49; O 1.60 6.50 18.53; O 4.15 5.25 18.72; N 1.67 3.79 18.90; N 3.80 8.19 18.95; N 1.15 9.28 19.03; Mo 2.17 12.21 20.01; Mo 5.01 10.76 20.04; Mo 0.64 5.28 20.13; Mo 3.11 6.67 20.17; Mo 3.42 3.86 20.21; Mo 1.48 14.75 20.21; Mo 4.40 13.46 20.23; Mo 3.98 1.17 20.29; Mo 1.16 2.39 20.31; Mo 2.68 9.36 20.38; Mo 0.13 8.09 20.44"}}, "polarised_downwards": {"outcome": "It stays polar, with 106% of the bulk's polarisation across its middle.", "between_the_outermost_cation_planes_A": 17.54, "barriers_at_the_bottom_and_top_eV": {"HSE06's edges on r²SCAN+rVV10's line-up": {"for_electrons": [2.78, 2.36], "for_holes": [3.37, 3.8]}, "r²SCAN+rVV10": {"for_electrons": [2.36, 1.93], "for_holes": [2.62, 3.05]}, "PBEsol": {"for_electrons": [2.07, 1.65], "for_holes": [2.33, 2.75]}, "LDA": {"for_electrons": [1.98, 1.58], "for_holes": [2.33, 2.74]}, "RPBE": {"for_electrons": [2.19, 1.78], "for_holes": [2.39, 2.8]}, "TASK": {"for_electrons": [2.85, 2.43], "for_holes": [3.01, 3.43]}, "PBEsol_on_a_finer_k-mesh": {"for_electrons": [2.1, 1.66], "for_holes": [2.3, 2.74]}}, "upward_field_in_the_film_MV_per_cm": {"r²SCAN+rVV10": -2.4, "PBEsol": -2.4, "LDA": -2.3, "RPBE": -2.3, "TASK": -2.4}, "r²SCAN+rVV10_in_the_middle": {"upward_polarisation_of_its_structure_at_no_field_uC_per_cm2": -57.9, "upward_displacement_field_uC_per_cm2": -59.0, "strain_across_the_film_percent": -0.2}, "r²SCAN+rVV10_cation_planes_from_the_bottom": {"height_A": [0.0, 2.47, 4.98, 7.49, 10.0, 12.52, 15.04, 17.54], "cations'_offset_above_their_layer's_anions_A": [null, -0.31, -0.31, -0.31, -0.3, -0.3, -0.29, null], "that_offset_in_the_bulk_A": [-0.29, -0.29, -0.29, -0.29, -0.29, -0.29, -0.29, -0.29], "states_at_the_Fermi_level_per_eV_and_cation": [0.19, 0.0078, 0.00064, 4.4e-05, 1.5e-05, 0.00018, 0.0031, 0.054], "cations'_mean_Bader_charge_e": [2.3, 2.65, 2.66, 2.66, 2.65, 2.65, 2.65, 2.57]}, "r²SCAN+rVV10_interfaces": {"bottom": {"outermost_cations_to_the_electrode's_first_plane_A": 2.58, "that_plane's_buckling_A": 0.39, "outermost_non-metals'_heights_beyond_those_cations_A": {"O": [0.27, 0.29, 0.44, 0.48, 0.52, 0.85]}, "contacts_from_the_film_to_the_electrode": [{"pair": "O–Mo", "per_nm2": 8.9, "shortest_and_mean_A": [2.07, 2.14]}, {"pair": "Hf–Mo", "per_nm2": 28.0, "shortest_and_mean_A": [2.81, 3.23]}], "Bader_charge_of_the_electrode's_nearer_half_e_per_nm2": -0.27, "outermost_non-metals'_mean_Bader_charges_e": {"O": -1.26}, "search": "PET-MAD relaxed 192 structures, and DFT tried 4. In J/m² over the chosen one they had 0.02, 0.00, 0.07, 0.08 in r²SCAN+rVV10, roughly, and -0.02, 0.00, 0.01, 0.01 on PET-MAD."}, "top": {"outermost_cations_to_the_electrode's_first_plane_A": 2.98, "that_plane's_buckling_A": 0.34, "outermost_non-metals'_heights_beyond_those_cations_A": {"N": [1.68, 1.81, 1.81], "O": [1.26, 1.27, 1.34, 1.38, 1.57, 1.74]}, "contacts_from_the_film_to_the_electrode": [{"pair": "N–Mo", "per_nm2": 11.5, "shortest_and_mean_A": [2.01, 2.07]}, {"pair": "O–Mo", "per_nm2": 19.1, "shortest_and_mean_A": [2.09, 2.22]}, {"pair": "Hf–Mo", "per_nm2": 24.2, "shortest_and_mean_A": [2.96, 3.51]}], "Bader_charge_of_the_electrode's_nearer_half_e_per_nm2": 7.31, "outermost_non-metals'_mean_Bader_charges_e": {"N": -1.33, "O": -1.23}, "search": "PET-MAD relaxed 192 structures, and DFT tried 4. In J/m² over the chosen one they had 0.00, 0.08, 0.16, 0.15 in r²SCAN+rVV10, roughly, and 0.00, 0.06, 0.13, 0.14 on PET-MAD."}}, "r²SCAN+rVV10_structure": {"formula": "O96Hf48N3Mo55", "cell_A": [[5.221, 0.0, 0.0], [0.0, 15.035, 0.0], [2.563, -1.975, 31.836]], "only_these_atoms_are_printed": "those from 0.7 Å inside the outermost cations' planes to 3.7 Å outside", "atoms_x_y_z_A": "Mo 4.90 11.95 -2.79; Mo 2.54 10.62 -2.75; Mo 1.11 3.77 -2.64; Mo 1.48 1.02 -2.62; Mo 0.76 6.53 -2.61; Mo 3.66 5.15 -2.57; Mo 3.79 2.36 -2.56; Mo 1.95 13.30 -2.54; Mo 4.43 14.76 -2.46; Mo 0.31 9.37 -2.41; Mo 3.03 7.81 -2.40; O 3.68 3.72 -0.85; O 1.04 3.88 -0.52; O 1.80 13.28 -0.48; O 4.36 14.33 -0.44; O 0.48 9.31 -0.29; O 3.11 8.08 -0.27; Hf 2.42 5.20 -0.05; Hf 5.08 2.39 -0.02; Hf 5.17 12.54 0.01; Hf 2.50 0.06 0.01; Hf 5.04 7.43 0.01; Hf 2.43 9.95 0.04; O 4.46 3.37 16.84; O 1.87 4.03 16.84; O 1.88 9.08 16.89; Hf 2.69 12.50 17.46; Hf 0.23 5.04 17.48; Hf 0.17 10.05 17.54; Hf 2.74 2.29 17.54; Hf 2.82 7.42 17.58; Hf 0.13 0.13 17.60; O 3.76 0.89 18.79; O 1.13 1.71 18.81; O 1.77 6.02 18.88; O 1.31 11.24 18.92; O 3.99 9.90 19.11; N 4.27 7.09 19.21; O 4.82 4.35 19.27; N 0.72 14.07 19.35; N 3.49 12.66 19.35; Mo 2.13 9.78 20.35; Mo 0.94 3.10 20.44; Mo 5.01 8.58 20.47; Mo 1.75 12.71 20.48; Mo 0.26 5.92 20.50; Mo 4.56 11.33 20.52; Mo 2.62 7.15 20.53; Mo 3.09 4.27 20.53; Mo 4.24 14.08 20.55; Mo 1.35 0.49 20.65; Mo 3.70 1.76 20.69"}}, "run_times": ["r²SCAN+rVV10 relaxation of the film's bulk crystal in VASP (12 atoms): 678 s on 32 vCPUs (AMD EPYC).", "r²SCAN+rVV10, PBEsol, LDA, RPBE, TASK band edges of the film's bulk crystal in VASP (12 atoms): 100 s on 32 vCPUs (AMD EPYC).", "HSE06 band edges of the film's bulk crystal in VASP (12 atoms): 1,671 s on 32 vCPUs (AMD EPYC).", "r²SCAN+rVV10 Berry phases and PBEsol optical permittivity of the film's bulk crystal in VASP (12 atoms): 1,045 s on 32 vCPUs (AMD EPYC).", "r²SCAN+rVV10 relaxation of an electrode's bulk crystal in VASP (2 atoms): 164 s on 16 vCPUs (AMD EPYC).", "r²SCAN+rVV10 relaxation and single points of a molecule in VASP (2 atoms): 178 s on 16 vCPUs (AMD EPYC).", "search for an interface's structure with the learned potential PET-MAD, 4 runs (127 to 130 atoms): 603 to 804 s each on 32 vCPUs (AMD EPYC, Intel Xeon).", "first relaxation of a capacitor with the learned potential PET-MAD, 18 runs (163 to 202 atoms): 17 to 68 s each on 8 vCPUs (AMD EPYC, Intel Xeon).", "r²SCAN+rVV10 relaxation of a capacitor in VASP, with steps from PET-MAD, 18 runs (163 to 202 atoms): 1,225 to 5,199 s each on 32 vCPUs (AMD EPYC, Intel Xeon).", "r²SCAN+rVV10 single point of a capacitor in VASP, with Bader charges by critic2, 3 runs (199 to 202 atoms): 1,388 to 1,592 s each on 32 vCPUs (AMD EPYC, Intel Xeon).", "PBEsol, LDA, RPBE single points of a capacitor in VASP, 3 runs (199 to 202 atoms): 1,396 to 2,227 s each on 32 vCPUs (AMD EPYC).", "PBEsol single point of a capacitor in VASP, 3 runs (199 to 202 atoms): 1,427 to 2,092 s each on 32 vCPUs (AMD EPYC, Intel Xeon).", "r²SCAN+rVV10 single point of a capacitor with spin in VASP, 3 runs (199 to 202 atoms): 2,649 to 3,783 s each on 32 vCPUs (AMD EPYC, Intel Xeon).", "TASK single point of a capacitor in VASP, 3 runs (199 to 202 atoms): 1,212 to 1,987 s each on 32 vCPUs (AMD EPYC, Intel Xeon).", "r²SCAN+rVV10 band edges and Berry phase of a crystal that repeats the film's middle in VASP, 3 runs (12 atoms): 92 to 137 s each on 32 vCPUs (AMD EPYC)."]}